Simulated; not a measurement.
{"formula": "Tc4Si7", "space_group": "P-4c2", "property": "elastic stiffness", "method": {"name": "r²SCAN, from the stresses under small strains with the atoms relaxed, at 0 K", "program": "dft", "known_error": "In our tests of r²SCAN on semiconductors and insulators without moments, the bulk modulus was typically 6% from the measured one (167 crystals), and the shear modulus 4%, mostly too high (57)."}, "notes": ["The remaining notes are on the crystal's structure and ground state.", "The crystal lies 13 meV per atom above another structure of this formula, one built by analogy with a form of Re₄Si₇, in space group Cm.", "A real form can lie above another if it is made at high pressure or temperature. DFT can also misrank two forms, as r²SCAN puts rutile above anatase, and hcp Co above bcc.", "In an intermetallic compound, boride, carbide or silicide of a transition metal, the gap in r²SCAN can be too wide as well as too narrow."], "caution": "Some of these results are doubtful; see the notes after them.", "structure": {"cell": {"a": 5.74, "c": 18.032}, "sites": [["Tc", "2a", 0, 0, 0.25], ["Tc", "2c", 0, 0, 0], ["Tc", "4h", 0.5, 0.5, 0.1306], ["Tc", "4i", 0, 0.5, 0.0647], ["Tc", "4i", 0, 0.5, 0.3077], ["Si", "4e", 0.3408, 0.3408, 0.25], ["Si", "8j", 0.1517, 0.1903, 0.3845], ["Si", "8j", 0.1535, 0.3298, 0.6839], ["Si", "8j", 0.2246, 0.3482, 0.959]], "relaxed_in": "r²SCAN", "starting_structure": "a calculated one from the Materials Project"}, "values": {"bulk_modulus_GPa": null, "shear_modulus_GPa": null, "young_modulus_GPa": null, "poisson_ratio": null, "elastically_stable": null, "elastic_constants_GPa": null, "density_g_per_cm3": 6.58}, "measured": ["Measured on TcSi1.750 (alloy, P-4c2): density 6.605 g/cm³ (X-ray)."], "ground_state": {"method": "r²SCAN", "program": "dft", "energy_above_hull_meV_per_atom": 13, "magnetic_order": "none"}, "notes_on_the_results": {"notes": ["A strain of about 1% moves atoms by up to 0.23 Å, too far for the stresses to be taken as linear in it, so there are no reliable elastic constants. The crystal is very soft along that motion, or unstable. Atoms of the site Si4, counting that element's sites in the structure's order, move furthest, one of them roughly along [021], under the strain ε₂ = −1%, ε₅ = +1.5% (x along a and y in the plane of a and b).", "A linear fit to the stresses all the same gives, in GPa, C₁₁ = 407, C₁₂ = 123, C₁₃ = 126, C₃₃ = 408, C₄₄ = 150, C₆₆ = 101 (atoms relaxed under strains of about 1%, x along a and y in the plane of a and b). Hill's mean of those gives a bulk modulus of 219 GPa and a shear modulus of 135 GPa. These numbers may be far off, and don't count as results."]}, "run_times": {"this_property": ["r²SCAN relaxation in a fixed cell for the elastic constants, 4 runs (44 atoms, 32 k-points): from 38 s (5 steps) to 3.1 min (13 steps) on 16 vCPUs, summing to 6.0 min."]}}